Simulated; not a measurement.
{"formula": "Rb2Pb2PaS6", "space_group": "C2/m", "property": "plasma frequency and Fermi velocity", "method": {"name": "r²SCAN+rVV10", "program": "The DFT code and BoltzTraP2 26.3.1", "known_error": "In our tests on 28 metals, its plasma frequencies missed the measured ones by 13% in the median and were mostly too high, most of all in the magnets Fe and FeSn, at 1.7 and 2.6 times the measured."}, "notes": ["BoltzTraP2 interpolated the bands from 1379 irreducible k-points. The sums over the Fermi surface are at 300 K, without spin–orbit coupling. The plasma frequency is Drude's, unscreened. All electrons are taken to have one mean free path λ, which isn't calculated. Correlations that make electrons heavier are left out.", "In reality an actinide's 5f bands are much changed by spin–orbit coupling and by correlation, which are left out, so these figures are only a rough guide wherever those bands reach the Fermi level.", "The remaining notes are on the crystal's structure and ground state.", "Few compounds of Pa have been made, so a missing competing phase is likelier than usual."], "structure": {"cell": {"a": 7.173, "b": 12.143, "c": 8.131, "beta": 107.76}, "sites": [["Rb", "4g", 0, 0.1766, 0], ["Pb", "4h", 0, 0.3333, 0.5], ["Pa", "2c", 0, 0, 0.5], ["S", "4i", 0.2345, 0, 0.3035], ["S", "8j", 0.223, 0.155, 0.6964]], "relaxed_in": "r²SCAN+rVV10", "starting_structure": "a calculated one from the Alexandria database"}, "values": {"plasma_frequency_eV": 1.79, "rms_fermi_velocity_1e5_m_per_s": 2.73, "resistivity_times_mean_free_path_1e-16_ohm_m2": 44.3, "lowest_plasma_frequency_eV": 0.21, "highest_plasma_frequency_eV": 2.38, "resistivity_times_mean_free_path_along_best_axis_1e-16_ohm_m2": 26.1, "resistivity_times_mean_free_path_along_worst_axis_1e-16_ohm_m2": null}, "ground_state": {"method": "r²SCAN+rVV10", "program": "dft", "energy_above_hull_meV_per_atom": 74, "magnetic_order": "none"}, "notes_on_the_results": {"notes": ["The plasma frequency is 2.38 eV along b, 1.97 along a and 0.21 normal to the ab plane, with a root mean square of 1.79. On their own k-mesh, these sums have 0.50 states per eV and atom at the Fermi level.", "The resistivity times λ is 26.1 × 10⁻¹⁶ Ω m² along b, 34.4 along a and 2600 normal to the ab plane, with a harmonic mean of 44.3. A product of over 999 isn't given as a value, since it is only rough, and the k-mesh's noise can make it far too low.", "The remaining notes are on the crystal's structure and ground state.", "The ground state's Fermi level lies about 0.3 eV below a gap of about 1.5 eV, with 1 hole between them for every 11 atoms."]}, "run_times": {"this_property": ["r²SCAN+rVV10 single point with band energies, 7 runs (11 atoms, 180 k-points): from 11 s (bands at 72 k-points) to 29 s (bands at 1,379 k-points) on 16 vCPUs, summing to 2.5 min.", "BoltzTraP2, band interpolation and Boltzmann transport, 4 runs (11 atoms, 2 bands): from 2 s (462 irreducible k-points) to 8 s (1,379 irreducible k-points) on 4 vCPUs (AMD EPYC), summing to 16 s.", "Together these used 40 vCPU-minutes."]}}